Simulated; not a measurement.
{"property": "adsorption energy", "adsorbate": "C2H2", "adsorbate_name": "acetylene", "adsorbate_formula": "C2H2", "surface": "bare monoclinic ZrO₂(-111)", "series": ["Adsorption of the C2 hydrocarbons on bare monoclinic ZrO₂(-111), changing the order of the C–C bond", "Adsorption of C2H2 on bare oxides, changing the oxide"], "definition": "The energy of the slab with one adsorbate, less those of the relaxed clean slab and the free adsorbate, so that a negative one means binding. It has no zero-point, thermal or spin–orbit term.", "method": "Plane-wave PAW DFT, with a dipole correction and Gaussian smearing of 0.01 eV, extrapolated to none. r²SCAN+rVV10 relaxed the slabs at a cutoff of 570 eV with the Γ point. rev-vdW-DF2, RPBE-D3, HSE06-D3 and ωB97M-V are self-consistent single points on those structures, at 510 eV (570 for ωB97M-V). D3 is the dftd3 library's, with zero damping for RPBE and Becke–Johnson damping for HSE06. The free adsorbate is in a box, at Γ. The DFT code's cutoffs are the middle of a smooth edge, and its single points have its search for lower electronic states. The slab's runs have no spin, and that with the adsorbate was tested for a magnetic state.", "slab": "The slab was cut from the bulk crystal, with 3 trilayers, of which the lowest is held. Its back is bare and relaxed. Its cell has 72 O and 36 Zr, and one adsorbate on one side, which is 0.75 per nm².", "search": "The learned potential PET-MAD with D3 proposed poses from 80 starts and 48 further moves. DFT took a few steps in 9 trials, and went on to relax 4. The search was for the whole molecule, and didn't look for its reactions, whose products may lie much lower. Starts were put in contact, so a barrier may lie between the gas and a structure here.", "known_errors": "Against 25 measured energies of small molecules on bare MgO, TiO₂ and ZnO, r²SCAN+rVV10 passed our check. It missed them by 0.12 eV on average (20% of their mean), always binding too strongly, and changes between like cases by 0.08 eV (23%). The other methods' errors in the energies were 9% in rev-vdW-DF2, 17% in RPBE-D3, 24% in HSE06-D3 and 19% in ωB97M-V. In 76 adsorptions of molecules on silicon and, less often, its oxide and nitride, mostly weak ones, the mean differences from our values corrected to CCSD(T) were 8% (0.05 eV) for r²SCAN+rVV10, 10% for rev-vdW-DF2, 12% for ωB97M-V, 15% for RPBE-D3 and 17% for HSE06-D3. In 70 random cases, two searches that were at least as thorough as this one differed by over 0.05 eV in five (by up to 1.2 eV, or about 50%), and in a sixth only one of them found a minimum with the molecule whole. So a lower structure is missed in a few per cent or more. In 25 cases, 1.3 to 2 times the area moved the energy by 0.02 eV on average (1%), and 0.19 at most. In 27 cases on nine crystalline faces, a slab half as thick again moved it by 0.01 eV on average (1%) and 0.08 at most, but on rutile TiO₂(110) the thickness moved it by up to 0.3 eV (12%).", "adsorption_energy_eV": {"r²SCAN+rVV10": -1.1, "rev-vdW-DF2": -0.92, "RPBE-D3": -0.73, "HSE06-D3": -1.26, "ωB97M-V": -1.06}, "agreement": "The 5 functionals agree on the sign. They span 0.53 eV, or 48% of r²SCAN+rVV10's value.", "log10_of_the_desorption_rate_per_s": {"about": "Only an estimate, which takes the binding energy for the barrier. Its prefactor of 1e15 per second is assumed, and could be off by two or three powers of ten. Each 0.1 eV of error in the energy is about another, and r²SCAN+rVV10 mostly binds too strongly, so the true rate is probably higher, and may lie outside the range. A reaction may come first.", "150 °C": {"r²SCAN+rVV10": 2, "range_over_the_functionals": [0, 6]}, "300 °C": {"r²SCAN+rVV10": 5, "range_over_the_functionals": [4, 9]}}, "in_r²SCAN+rVV10": {"geometry": {"about": "A bond here is a distance within 0.4 Å of the sum of two covalent radii, or 0.3 Å with H.", "binding": "1 of its C is bonded to 1 Zr of the surface; 1 of its C is bonded to 1 O of the surface.", "bonds_to_the_surface": {"adsorbate C (which had bonds to 1 C and 1 H) to surface Zr (which had bonds to 6 O)": {"ang": [2.3], "bond_index_ICOBI": [0.69]}, "adsorbate C (which had bonds to 1 C and 1 H) to surface O (which had bonds to 2 Zr)": {"ang": [1.4], "bond_index_ICOBI": [0.97]}}, "height_of_its_lowest_C_over_the_outermost_O_ang": 0.81, "its_most_changed_bonds_free_and_adsorbed_ang": {"C–C": [[1.198, 1.336]], "C–H": [[1.063, 1.094], [1.062, 1.091]]}, "largest_move_in_the_slab_but_for_H_ang": {"O": 0.48}, "shortest_distance_to_its_periodic_images_ang": 10.78}, "parts_of_the_energy_eV": {"straining_the_slab": 1.59, "straining_the_adsorbate": 2.76, "joining_the_two_in_those_shapes": -5.45}, "rVV10's_term_within_the_whole_eV": -0.22, "bader_charges_e": {"warning": "Some basins in these runs were ill defined or lay off the nuclei, so these charges are less sure than usual.", "net_on_the_adsorbate's_atoms": -0.03, "at_its_closest_bonds_before_and_after": {"surface Zr (which had bonds to 6 O)": [2.65, 2.61], "adsorbate C (which had bonds to 1 C and 1 H)": [-0.16, -0.39], "surface O (which had bonds to 2 Zr)": [-1.21, -1.28]}}, "dipole_of_the_free_adsorbate_debye": 0.0, "shift_of_the_vacuum_level_on_adsorption_eV": -0.03, "vibrations": {"about": "Harmonic and unscaled. The slab is fixed but for atoms bonded to the adsorbate (unless 6.5 or more times as heavy as their partner), so some modes are partly the slab's. The zero-point change is with all of it fixed. The adsorbed list has only modes with over 12% of their kinetic energy on the adsorbate. Modes against the surface are rough, and those under 100 cm⁻¹ aren't listed.", "free_per_cm": [3516, 3416, 2059, 767, 765, 632, 631], "adsorbed_per_cm": [3085, 3051, 1539, 1351, 1156, 956, 934, 772, 650, 391, 376, 330, 276, 192, 136], "change_of_zero_point_energy_on_adsorption_eV": 0.13}, "other_relaxed_structures": [{"binding": "1 of its C is bonded to 2 Zr of the surface; 1 of its C is bonded to 1 O and 1 Zr of the surface.", "closest_bonds": ["adsorbate C (which had bonds to 1 C and 1 H) to surface Zr (which had bonds to 6 O), 2.37 Å", "adsorbate C (which had bonds to 1 C and 1 H) to surface O (which had bonds to 3 Zr), 1.39 Å"], "energy_from_the_same_zero_eV": -1.06}, {"binding": "1 of its C is bonded to 2 Zr of the surface; 1 of its C is bonded to 1 O of the surface.", "closest_bonds": ["adsorbate C (which had bonds to 1 C and 1 H) to surface Zr (which had bonds to 6 O), 2.46 Å", "adsorbate C (which had bonds to 1 C and 1 H) to surface O (which had bonds to 2 Zr), 1.38 Å"], "energy_from_the_same_zero_eV": -0.91}], "structure": {"about": "In Å, from the slab's nearest atom, with z along the outward normal.", "cell_ang": [[11.97, 0.0, 0.0], [-4.981, 11.115, 0.0], [0.0, 0.0, 30.0]], "adsorbate": ["C 0.60 0.78 0.99", "C 1.20 1.95 0.77", "H 0.53 0.29 1.96", "H 1.64 2.37 1.68"], "nearest_atoms_of_the_slab": ["O 0.00 0.00 0.00", "Zr 1.55 2.85 -1.33", "O -0.50 2.29 -1.45", "O 3.62 2.48 -0.73", "O 1.99 0.88 -2.02", "Zr -1.74 0.74 -1.06", "Zr 1.07 -1.09 -1.61", "O 2.84 -1.13 -0.53", "O 0.41 4.66 -1.09", "Zr 4.06 0.46 -1.22"]}}, "orbital_levels_from_the_vacuum_eV": {"about": "A thin slab's edges differ from a thick crystal's, and may be those of either face. An empty level within 1.2 eV of the vacuum is left out.", "r²SCAN+rVV10": {"clean_slab_over_the_whole_zone": {"highest_filled": -6.85, "lowest_empty": -2.74}, "free_adsorbate": {"highest_filled": -7.4}, "with_the_adsorbate_on_the_mesh": {"highest_filled": -5.9, "lowest_empty": -2.67, "shares_of_those_on_the_adsorbate": [0.72, 0.0]}}, "HSE06": {"clean_slab_over_the_whole_zone": {"highest_filled": -7.54, "lowest_empty": -2.34}, "free_adsorbate": {"highest_filled": -8.06}, "with_the_adsorbate_on_the_mesh": {"highest_filled": -6.39, "lowest_empty": -2.27, "shares_of_those_on_the_adsorbate": [0.74, 0.0]}}}, "runs_below": "They are those on the slab with its adsorbate, and any that ran out of memory. The references' had like inputs, and are left out with their warnings. The first steps were stopped after six on purpose, which the DFT code can call a failure.", "run_times": ["search for poses with the learned potential PET-MAD-S 1.6.0 and D3 (112 atoms): 1,189 s on 16 vCPUs (AMD EPYC).", "r²SCAN+rVV10 first steps from several poses in the DFT code, 3 runs (112 atoms): 117 to 535 s each on 8 vCPUs (AMD EPYC).", "r²SCAN+rVV10 relaxation, 4 runs (112 atoms): 54 to 354 s each on 8 vCPUs (AMD EPYC, Intel Xeon).", "r²SCAN+rVV10 forces at displaced structures, for vibrations, in the DFT code (112 atoms): 1,256 s on 8 vCPUs (AMD EPYC).", "r²SCAN+rVV10 single point, 3 runs (112 atoms): 701 to 1,338 s each on 8 vCPUs (Intel Xeon).", "rev-vdW-DF2 and RPBE single points (112 atoms): 41 s on 8 vCPUs (AMD EPYC).", "HSE06 single point (112 atoms): 1,319 s on 8 vCPUs (Intel Xeon).", "run in the DFT code that needed more memory: 904 s on 8 vCPUs (Intel Xeon).", "ωB97M-V single point (112 atoms): 952 s on 16 vCPUs (AMD EPYC)."]}